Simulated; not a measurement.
{"formula": "CuAg2In2", "space_group": "C2/c", "property": "optical response and colour of a metal", "method": {"name": "r²SCAN", "program": "dft", "known_error": "In our tests on 21 metals, its reflectance near 633 nm missed the measured one by 4 percentage points in the median, but by 19 to 28 in copper, TiN and AuAl₂, and in an earlier test by 38 in VN."}, "notes": ["The spectrum is that of independent particles, without local fields or spin–orbit coupling. The free electrons' damping isn't calculated, but taken as 0.1 eV. The transitions between bands are smeared by 0.1 eV, and their lifetimes, which would smooth peaks and dips, are left out.", "A reflectance is a flat surface's at normal incidence, and the colour is that of its mirror reflection in daylight. They and ε are means over polarisations. The film is free-standing and has that mean ε, and the sunlight is AM1.5G. The sphere is far smaller than the wavelength, and a value for a range is a mean over photon energy.", "r²SCAN puts the filled d bands of Cu and Ag too high, so any transitions from them begin too low, in a true metal by some tenths of an eV.", "The lowest plasmon is taken as the first energy at which ε₁ rises through zero with an ε₂ under 2, or under 5 if that zero is sharp. The strongest peak of energy loss can lie far higher. Over 8 eV ε₁ often grazes zero, so the plasmon can be many eV wide, and another zero could have counted. Its energy hasn't been tested against measurement."], "structure": {"cell": {"a": 13.007, "b": 5.549, "c": 5.312, "beta": 102.8}, "sites": [["Cu", "4e", 0, 0.0028, 0.25], ["Ag", "8f", 0.1776, 0.1278, 0.1081], ["In", "8f", 0.1079, 0.3611, 0.5595]], "relaxed_in": "r²SCAN", "starting_structure": "a calculated one from the Alexandria database"}, "values": {"unscreened_plasma_energy_of_free_electrons_eV": 5.95, "least_unscreened_plasma_energy_over_polarisations_eV": 5.25, "polarisation_of_plasmon_and_onset": "in the direction in which the crystal conducts best", "lowest_plasmon_eV": 10.29, "interband_onset_eV": null, "reflectance_percent": {"450 nm": 78, "550 nm": 80, "633 nm": 80, "650 nm": 80}, "permittivity_at_633_nm": {"ε1": -29, "ε2": 24}, "interband_ε2": {"0.5 eV": 92, "0.75 eV": 74, "1 eV": 67, "1.25 eV": 56, "1.5 eV": 46, "2 eV": 22, "3 eV": 7.0, "5 eV": 2.7}, "plasmonic_quality_−ε1/ε2_at_633_nm": 1.2, "colour_CIELAB": {"L*": 92, "a*": -1, "b*": 1, "C*": 2}, "sunlight_absorbed_by_an_opaque_piece_percent": 21, "daylight_through_a_10_nm_film_percent": 17, "width_of_hyperbolic_range_eV": 0.0, "absorption_of_a_small_sphere_in_water_um2_per_um3": {"400 to 700 nm": 9.6, "700 to 1350 nm": 2.2}, "mean_interband_ε2_from_800_to_2500_nm": 65}, "ground_state": {"method": "r²SCAN", "program": "dft", "energy_above_hull_meV_per_atom": 81, "magnetic_order": "none"}, "notes_on_the_results": {"notes": ["The free electrons' plasma energy is 5.95 eV (6.6 at 43° from c, 5.9 along b and 5.2 at 30° from a). The plasmon is given for light polarised in the direction in which the crystal conducts best. With the transitions between bands, the lowest plasmon lies at 10.29 eV, where that polarisation's ε₁ rises through zero and ε₂, with the free electrons' part, is 1.2.", "For light polarised in the direction in which the crystal conducts best, the ε₂ of the transitions between bands is already over 1 at 0.3 eV, the lowest energy that is looked at, so no onset is given. A clear window, in which it stays under 1 just above the plasmon, is looked for only where the plasmon lies under 5 eV.", "At 633 nm, depending on the polarisation, the reflectance runs from 78 to 83%, a contrast of 4 points by the unrounded values.", "The absorption of a small sphere of it in water has no strong, clear peak between 0.5 and 5 eV, but rises to 196 μm² per μm³ by 5 eV. The sphere's plasmon needs ε₁ near −3.5 and a small ε₂."]}, "run_times": {"this_property": ["r²SCAN single point with independent-particle optics (10 atoms, 336 k-points, 139 bands, k·p interpolation between the k-points): 71 s on 16 vCPUs (AMD EPYC)."]}}